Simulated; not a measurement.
{"material": "amorphous Ga₃₅Sn₃₃Zn₃₂ oxide", "nominal_atomic_percent": {"Ga": 13.97, "O": 60.08, "Sn": 13.17, "Zn": 12.77}, "how_its_cells_were_made": "The learned potential PET-MAD-S 1.6 cooled 6 melts of about 100 atoms (starting temperature 3300 to 3700 K) at 73 to 240 K/ps, with its pressure corrected to DFT's, to 45% of their starting temperature, and then to 300 K in a few ps. VASP, in r²SCAN+rVV10 without spin, then relaxed each glass's atoms and volume at 0 K. Springs kept the hot anions from pairing. So fast a quench leaves more disorder than a real glass has, and the composition may really crystallise or unmix.", "cell": "Number 6 of 6. One cell's values scatter about the glass's.", "atoms_in_the_cell": {"Ga": 14, "O": 60, "Sn": 13, "Zn": 13}, "structure": {"method": "A learned potential's quench, last relaxed in r²SCAN+rVV10 by our DFT code.", "cubic_cell_side_angstrom": 10.74, "positions_angstrom": {"Ga": [[9.73, 6.78, 8.71], [1.44, 2.93, 0.43], [3.94, 9.9, 7.0], [9.77, 4.23, 6.74], [9.43, 7.86, 6.14], [4.65, 8.43, 4.81], [3.61, 10.43, 2.29], [6.18, 1.11, 8.55], [0.25, 5.8, 4.11], [2.89, 6.9, 6.51], [7.89, 4.86, 2.38], [7.07, 10.52, 6.17], [5.21, 2.76, 2.6], [1.84, 3.62, 5.93]], "O": [[3.48, 4.53, 8.84], [3.34, 10.28, 5.3], [7.32, 6.64, 2.21], [3.24, 9.8, 8.66], [6.0, 5.18, 10.33], [6.88, 3.6, 3.28], [0.99, 3.77, 7.62], [8.07, 7.33, 4.94], [9.56, 2.16, 6.1], [9.6, 2.47, 3.18], [0.03, 0.74, 8.28], [9.48, 5.64, 3.03], [9.7, 6.14, 6.98], [6.83, 1.04, 2.09], [10.5, 0.64, 1.46], [8.18, 4.0, 0.84], [6.11, 8.74, 0.76], [5.47, 0.16, 7.14], [8.01, 1.59, 10.5], [4.45, 1.09, 3.21], [1.01, 9.6, 6.57], [8.75, 9.69, 10.39], [1.59, 2.0, 4.95], [1.64, 5.76, 2.95], [1.73, 7.01, 7.86], [1.81, 2.49, 2.13], [9.78, 8.46, 8.0], [10.66, 10.63, 4.41], [0.93, 9.31, 10.24], [5.83, 0.1, 10.04], [3.53, 10.0, 0.56], [1.88, 10.27, 2.9], [8.96, 3.71, 8.38], [2.39, 1.89, 10.01], [5.2, 6.65, 4.14], [6.21, 9.44, 4.89], [8.16, 4.36, 5.62], [2.07, 4.73, 0.32], [7.91, 0.59, 7.98], [10.43, 2.91, 10.54], [4.15, 6.04, 1.76], [10.55, 7.71, 1.74], [6.96, 1.27, 5.06], [0.25, 4.43, 5.24], [5.88, 5.63, 7.17], [5.91, 2.85, 8.7], [4.42, 7.13, 9.84], [0.06, 5.96, 9.96], [10.65, 7.7, 4.59], [4.9, 3.23, 0.87], [8.78, 9.74, 6.1], [4.12, 3.64, 3.8], [6.39, 8.54, 8.62], [8.16, 6.39, 9.5], [2.93, 5.25, 5.67], [4.34, 8.07, 6.66], [2.71, 7.68, 4.71], [8.55, 9.42, 2.28], [3.51, 2.72, 6.63], [4.49, 8.92, 2.97]], "Sn": [[1.53, 9.3, 4.64], [4.74, 9.11, 9.93], [8.23, 2.68, 4.62], [6.25, 6.55, 8.91], [4.07, 4.92, 10.74], [5.52, 7.42, 2.13], [0.64, 1.38, 3.22], [8.93, 7.65, 3.11], [10.32, 0.33, 6.37], [7.28, 10.49, 0.71], [9.36, 1.89, 9.01], [3.49, 5.49, 3.7], [10.3, 9.5, 0.91]], "Zn": [[6.94, 5.89, 5.58], [4.88, 3.96, 7.47], [6.23, 0.09, 3.61], [6.6, 3.26, 10.51], [8.16, 9.39, 8.58], [2.14, 0.05, 10.14], [9.14, 2.24, 1.3], [1.59, 5.29, 8.8], [1.13, 8.8, 8.39], [0.89, 6.17, 1.09], [3.54, 1.61, 4.94], [2.6, 2.67, 8.35], [9.24, 4.68, 10.13]]}}, "density": {"method": "The volume that VASP's r²SCAN+rVV10 gave after the learned potential's quench.", "known_error": "It was 4% from the measured density (root mean square) in 45 oxide glasses and dense films.", "g_per_cm3": 5.8}, "thermal_conductivity": {"method": "Calculated by the harmonic theory of Allen and Feldman, in r²SCAN+rVV10 without spin, by our plane-wave PAW DFT code. That relaxed the cell's atoms again at its volume, to 0.003 eV/Å, and found its force constants by perturbation theory, at 500 eV and Γ. They were interpolated to 4×4×4 wavevectors, with the long-ranged forces of the Born charges. A mode's diffusivity sums its couplings to the others by the heat flux, and we gave that sum's delta function a Gaussian's standard deviation of 1 meV, which is four spacings of the lower half of the modes. The modes have Bose–Einstein statistics, and the structure is frozen at every temperature. Anharmonicity, the long free paths of sound waves, any electrons' heat and a film's interfaces are left out.", "known_error": "It usually reads low, and it failed its check on films. For about 55 bulk oxide glasses at room temperature, it gave a median 0.8 of the measured value, and 0.65 to 1.1 for eight in ten. About a quarter of those were measured as diffusivities, which we multiplied by our own heat capacities. For 19 oxide and nitride films the median was 0.8 too, but that range was 0.5 to 1.6, and it predicted the changes between one laboratory's films no better than assuming none. In–Zn and In–Ga–Zn oxides read 0.45 to 0.75, and no oxide of Hf or Zr could be checked. Other temperatures are nearly unchecked, and the cold values can be much lower still, as Si₃N₄'s was at 100 K.", "at_300_k_w_per_m_k": 0.766, "along_x_y_and_z_at_300_k_w_per_m_k": [0.706, 0.794, 0.798], "by_temperature_w_per_m_k": {"100 K": 0.431, "150 K": 0.566, "200 K": 0.658, "250 K": 0.722, "300 K": 0.766, "400 K": 0.821, "500 K": 0.852, "600 K": 0.87}}, "dielectric_response": {"method": "Perturbation theory in r²SCAN+rVV10 by our DFT code, on a shifted 2×2×2 mesh, with the ions' part from the harmonic modes at Γ. One soft mode can dominate that part in a cell.", "known_error": "These weren't themselves checked against measurements. In 356 oxide cells both constants were a median 2% above those of a method in VASP, whose static constant erred by about 25% against measured oxides. That one was 1.6 to 1.8 times too high for five of nine films with much La or Zr, and only 0.4 to 0.6 of the four highest measured constants, those of Nb₂O₅, SrTa₂O₆, LaLuO₃ and a bismuth borate.", "electronic_dielectric_constant": 3.98, "static_dielectric_constant": 13.7, "mean_born_charges_e": {"Ga": 2.96, "O": -2.01, "Sn": 3.91, "Zn": 2.19}}, "notes_on_the_results": {"remarks": ["1 of the 6 melts showed Bragg peaks at first, and ended amorphous only when cooled again, faster."]}, "run_times": ["r²SCAN+rVV10 relaxation, perturbation theory with a field and Allen–Feldman sums in our DFT code (100 atoms): 553 s on 16 vCPUs (AMD EPYC)."]}